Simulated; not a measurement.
{"formula": "Ca5YPd6", "space_group": "Cmmm", "property": "optical response and colour of a metal", "method": {"name": "r²SCAN", "program": "dft", "known_error": "In our tests on 21 metals, its reflectance near 633 nm missed the measured one by 4 percentage points in the median, but by 19 to 28 in copper, TiN and AuAl₂, and in an earlier test by 38 in VN."}, "notes": ["The spectrum is that of independent particles, without local fields or spin–orbit coupling. The free electrons' damping isn't calculated, but taken as 0.1 eV. The transitions between bands are smeared by 0.1 eV, and their lifetimes, which would smooth peaks and dips, are left out.", "A reflectance is a flat surface's at normal incidence, and the colour is that of its mirror reflection in daylight. They and ε are means over polarisations. The film is free-standing and has that mean ε, and the sunlight is AM1.5G. The sphere is far smaller than the wavelength, and a value for a range is a mean over photon energy.", "The lowest plasmon is taken as the first energy at which ε₁ rises through zero with an ε₂ under 2, or under 5 if that zero is sharp. The strongest peak of energy loss can lie far higher. Over 8 eV ε₁ often grazes zero, so the plasmon can be many eV wide, and another zero could have counted. Its energy hasn't been tested against measurement."], "structure": {"cell": {"a": 4.949, "b": 14.85, "c": 7.03}, "sites": [["Ca", "2a", 0, 0, 0], ["Ca", "4i", 0, 0.3339, 0], ["Ca", "4j", 0, 0.3296, 0.5], ["Y", "2d", 0, 0, 0.5], ["Pd", "4l", 0, 0.5, 0.2669], ["Pd", "8n", 0, 0.1606, 0.2537]], "relaxed_in": "r²SCAN", "starting_structure": "a calculated one from the Alexandria database"}, "values": {"unscreened_plasma_energy_of_free_electrons_eV": 4.35, "least_unscreened_plasma_energy_over_polarisations_eV": 4.17, "polarisation_of_plasmon_and_onset": "none, as they are those of the mean ε", "lowest_plasmon_eV": 9.85, "interband_onset_eV": null, "reflectance_percent": {"450 nm": 44, "550 nm": 66, "633 nm": 72, "650 nm": 74}, "permittivity_at_633_nm": {"ε1": -11, "ε2": 8.3}, "interband_ε2": {"0.5 eV": 35, "0.75 eV": 54, "1 eV": 47, "1.25 eV": 37, "1.5 eV": 20, "2 eV": 7.7, "3 eV": 5.7, "5 eV": 4.4}, "plasmonic_quality_−ε1/ε2_at_633_nm": 1.3, "colour_CIELAB": {"L*": 85, "a*": -1, "b*": 19, "C*": 19}, "sunlight_absorbed_by_an_opaque_piece_percent": 32, "daylight_through_a_10_nm_film_percent": 48, "width_of_hyperbolic_range_eV": 0.0, "absorption_of_a_small_sphere_in_water_um2_per_um3": {"400 to 700 nm": 37, "700 to 1350 nm": 3.6}, "mean_interband_ε2_from_800_to_2500_nm": 40}, "ground_state": {"method": "r²SCAN", "program": "dft", "energy_above_hull_meV_per_atom": 1, "magnetic_order": "none"}, "notes_on_the_results": {"notes": ["The free electrons' plasma energy is 4.35 eV (4.5 along a, 4.3 along b and 4.2 along c). The mean ε₁ first rises through zero at 4.13 eV, but with an ε₂ of 4.0 that is too damped to count as a plasmon. With such a loss a zero counts only if its width is under a fifth of its energy, and this one's width is more than that energy. The lowest zero that is sharp, or has little loss, is the plasmon at 9.85 eV.", "Up to 8 eV, the mean ε₂ of the transitions between bands has local peaks of 54 at 0.8 eV and 6.1 at 6.0 eV. It is already over 1 at 0.3 eV, the lowest energy that is looked at, so no onset is given. A clear window, in which it stays under 1 just above the plasmon, is looked for only where the plasmon lies under 5 eV.", "Between 0.5 and 5 eV, a small sphere of it in water absorbs with its most prominent peak at 3.94 eV, where its cross-section for each volume is 63 μm² per μm³ and ε is −0.46 + 4.2i for the polarisation that absorbs most. The sphere's plasmon needs ε₁ near −3.5 and a small ε₂.", "From 6.05 eV to 6.12 eV, ε₁ is negative for one polarisation and positive for another, and that is the widest of several such stretches. But to count as hyperbolic it has to be larger in size than ε₂ in both, and no such range is 0.05 eV wide. Within that stretch it comes nearest at 6.09 eV, where ε is −0.18 + 6.1i along a, −0.01 + 6.0i along b and 0.20 + 6.3i along c."]}, "run_times": {"this_property": ["r²SCAN single point with independent-particle optics (12 atoms, 216 k-points, 108-point k-mesh for the optics, 221 bands, k·p interpolation between the k-points): 2.9 min on 4 vCPUs (AMD EPYC)."]}}